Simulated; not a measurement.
{"formula": "CaCo4As12", "space_group": "Im-3", "property": "electric field gradients and quadrupole couplings", "method": {"name": "r²SCAN", "program": "dft", "known_error": "In our tests on 74 crystals, none a known magnet or with a U, 83 quadrupole couplings lay typically 10% from the measured ones, but small ones can be far off, and in four salts with nearly degenerate d orbitals Fe's Mössbauer splittings were mostly 1.6 to 3 times too large."}, "notes": ["The gradients are for atoms at rest. Vzz is the tensor's principal value of largest size. A coupling is the size of eQVzz/h, for the isotope's tabulated quadrupole moment Q (Stone, IAEA, INDC(NDS)-0833, 2021).", "The gradients are those of the magnetic state, whose order, uneven filling of the orbitals or slight distortion can give a site a gradient or an asymmetry that the structure's symmetry forbids. Where it makes a site's atoms differ, the largest is given. An NQR line leaves out the hyperfine field of that order, which would split it.", "The remaining notes are on the crystal's structure and ground state.", "r²SCAN puts the magnetic metals Cr, Fe and Co too low in energy beside many of their compounds, so one that has been made can seem unstable, most of all where that element is among its competing phases."], "caution": "Some of these results are doubtful; see the notes after them.", "structure": {"cell": {"a": 8.306}, "sites": [["Ca", "2a", 0, 0, 0], ["Co", "8c", 0.25, 0.25, 0.25], ["As", "24g", 0, 0.1527, 0.344]], "relaxed_in": "r²SCAN", "starting_structure": "a guess, made by putting other elements into a known structure and scaling its cell"}, "values": {"sites": {"Ca": {"Vzz_1e21_V_per_m2": 0.0}, "Co": {"Vzz_1e21_V_per_m2": -0.97, "asymmetry": 0.0, "isotope": "59Co", "quadrupole_coupling_size_MHz": 9.89, "highest_NQR_line_MHz": 2.12}, "As": {"Vzz_1e21_V_per_m2": -12.2, "asymmetry": 0.47, "Vzz_axis": "along ⟨100⟩", "isotope": "75As", "quadrupole_coupling_size_MHz": 92.0, "highest_NQR_line_MHz": 47.7}}}, "ground_state": {"method": "r²SCAN", "program": "dft", "energy_above_hull_meV_per_atom": 60, "magnetic_order": "ferromagnetic"}, "notes_on_the_results": {"notes": ["By Löwdin's projections, As's p orbital along the axis of Vzz holds 1.26 electrons, and the two across it 1.08 each on average. These counts move charge from anions to cations, so they compare only between sites with like neighbours, and to about 0.03 electron. In our tests an imbalance of under 0.2 electron followed the gradient poorly.", "At Co, a coarser mesh of k-points may change the gradient by up to a quarter, or by 0.04 × 10²¹ V/m² where it is small.", "The remaining notes are on the crystal's structure and ground state.", "DFT often gives a metal weak moments that the real one lacks, so this one's may not be real."]}, "run_times": {"this_property": ["r²SCAN single point with electric field gradients, 2 runs (17 atoms, spin-polarised): 33 s (7×7×7 k-mesh) and 59 s (9×9×9 k-mesh) on 16 vCPUs (Intel Xeon).", "r²SCAN single point (17 atoms, 7×7×7 k-mesh, spin-polarised): 51 s on 16 vCPUs (Intel Xeon).", "Together these used 38 vCPU-minutes."]}}